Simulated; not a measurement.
{"formula": "TaNSe", "space_group": "R-3m", "property": "lattice thermal conductivity", "of": {"temperature_K": 600}, "method": {"name": "the phonons' Boltzmann equation with three-phonon, four-phonon and isotope scattering, and wave-like tunnelling between branches, on forces from r²SCAN+rVV10", "program": "The DFT code, phono3py 4.13 and FourPhonon 1.3, with our own scripts for the force constants", "known_error": "In our test of r²SCAN+rVV10 near 300 K on 14 crystals of layers or chains, and none of molecules, it was typically a factor of 1.4 from the measured value, and mostly too high."}, "notes": ["The conductivity is a mean over directions, for the perfect lattice as it is at 0 K, whether or not that survives to this temperature.", "The force constants were fitted to the forces in 124 randomly displaced supercells, without the long-range forces of Born charges, for which the crystal's gap in r²SCAN+rVV10 is too narrow.", "The strongest bonds set the cubic forces' share, which says little of a loosely held atom.", "The carriers' medians are weighted by the heat that each mode carries, and that of the free path needn't be the product of the other two. These medians follow whichever modes still carry the heat, so more scattering can raise them.", "Branches are counted from the lowest at each wavevector.", "The phonons' mesh has 2,025 wavevectors, and a listed mode's share of the heat is that of all its equivalent wavevectors together. The modes nearest Γ also stand for the longer waves that the mesh misses, so their shares, and those of the lowest frequencies, depend on the mesh.", "Tunnelling between branches is in the conductivity, and is left out of the shares of the heat and of the medians.", "The grains' walls are taken to scatter every phonon.", "The crystal is taken as perfectly ordered, and any mixing of its elements on one kind of site, as in a solid solution, would usually lower the conductivity, and greatly if their masses differ widely.", "Wavevectors q are in the reciprocal axes of the conventional cell.", "The values leave out spin–orbit coupling.", "The remaining notes are on the crystal's structure and ground state.", "With spin–orbit coupling a gap in r²SCAN+rVV10 is usually too narrow, so it needn't be nearer the real one than the gap without."], "caution": "Some of these results are doubtful; see the notes after them.", "structure": {"cell": {"a": 3.47, "c": 28.501}, "sites": [["Ta", "6c", 0, 0, 0.1189], ["N", "6c", 0, 0, 0.1945], ["Se", "6c", 0, 0, 0.3905]], "relaxed_in": "r²SCAN+rVV10", "starting_structure": "a calculated one from the Alexandria database"}, "values": {"conductivity_W_per_m_K": 11, "conductivity_by_axis_W_per_m_K": null, "isotopically_pure_conductivity_W_per_m_K": 11, "conductivity_in_100_nm_grains_W_per_m_K": 7.2, "frequency_below_which_heat_is_carried_in_100_nm_grains_cm-1": {"50%": 93, "90%": 170}, "percent_of_heat_by_the_lowest_three_branches_in_100_nm_grains": 67, "lattice_thermal_diffusivity_mm2_per_s": 4.5, "isochoric_heat_capacity_MJ_per_m3_K": 2.37, "heat_carriers": {"median_free_path_nm": 30, "median_speed_km_per_s": 2.5, "median_lifetime_ps": 10, "percent_of_heat_capacity_that_carries_half_the_heat": 2.9}, "frequency_below_which_heat_is_carried_cm-1": {"50%": 72, "90%": 157}, "percent_of_heat_by_frequency_cm-1": {"0 to 20": 9, "20 to 40": 24, "40 to 60": 11, "60 to 80": 11, "80 to 100": 12, "100 to 120": 13, "120 to 140": 7, "140 to 160": 5, "160 to 180": 4, "180 to 200": 2, "over 200": 3}, "percent_of_heat_by_branch": {"1": 24, "2": 25, "3": 26, "4": 6, "5": 7, "6": 2, "7 to 18": 10}, "modes_that_carry_the_most_heat": [{"branch": 3, "at": "q = (0, 0, 1/3)", "equivalent_wavevectors": 2, "frequency_cm-1": 9, "speed_km_per_s": 2.2, "lifetime_ps": 1400, "percent_of_heat": 2.8}, {"branch": 3, "at": "q = (1/15, 0, 0)", "equivalent_wavevectors": 6, "frequency_cm-1": 36, "speed_km_per_s": 4.8, "lifetime_ps": 38, "percent_of_heat": 2.3}, {"branch": 3, "at": "q = (0, 1/15, 1/3)", "equivalent_wavevectors": 6, "frequency_cm-1": 36, "speed_km_per_s": 4.7, "lifetime_ps": 38, "percent_of_heat": 1.8}, {"branch": 3, "at": "q = (1/15, 0, 1/3)", "equivalent_wavevectors": 6, "frequency_cm-1": 37, "speed_km_per_s": 4.7, "lifetime_ps": 36, "percent_of_heat": 1.7}, {"branch": 1, "at": "q = (1/15, 0, 0)", "equivalent_wavevectors": 6, "frequency_cm-1": 12, "speed_km_per_s": 2.2, "lifetime_ps": 120, "percent_of_heat": 1.5}, {"branch": 3, "at": "q = (0, 1/15, 2/3)", "equivalent_wavevectors": 6, "frequency_cm-1": 37, "speed_km_per_s": 4.5, "lifetime_ps": 35, "percent_of_heat": 1.2}, {"branch": 2, "at": "q = (1/15, 0, 0)", "equivalent_wavevectors": 6, "frequency_cm-1": 20, "speed_km_per_s": 2.7, "lifetime_ps": 60, "percent_of_heat": 1.1}, {"branch": 3, "at": "q = (1/15, 0, 2/3)", "equivalent_wavevectors": 6, "frequency_cm-1": 37, "speed_km_per_s": 4.5, "lifetime_ps": 33, "percent_of_heat": 1.1}], "heat_capacity_weighted_anharmonic_linewidth_percent_of_frequency": 1.5, "cubic_forces_at_classical_thermal_displacements_percent_of_harmonic": 19, "four_phonon_percent_of_heat_carrying_phonons_scattering": 7, "tunnelling_percent_of_conductivity": 1}, "ground_state": {"method": "r²SCAN+rVV10", "program": "dft", "energy_above_hull_meV_per_atom": 0, "magnetic_order": "none"}, "notes_on_the_results": {"notes": ["The values by direction aren't settled, since the mesh of phonons is too coarse for them.", "The conductivity would be 9% higher without four-phonon scattering, and 6% lower in the relaxation-time approximation.", "Our own correction for the longest sound waves, which phono3py's mesh samples poorly, gives 6% of the conductivity.", "By the fitted force constants, the lowest optical mode at Γ is 81 cm⁻¹, moving the atoms mostly perpendicular to c, with 60% of its kinetic energy on Ta and 39% on Se; and the lowest mode of the waves that double the cell, at q = (0, 0, 3/2), is 13 cm⁻¹, moving the atoms mostly perpendicular to c, with 67% of its kinetic energy on Ta and 28% on Se. Under 40 cm⁻¹ the fit can be off by tens of cm⁻¹, and can hide a weak instability. A mode can be low because its atoms are heavy, so these shares needn't show which atom is held most loosely.", "A separate calculation of its harmonic spectrum, by frozen waves, found no imaginary mode at its own wavevectors.", "The remaining notes are on the crystal's structure and ground state.", "The crystal's relaxation moved far from the starting structure.", "In r²SCAN+rVV10, a gap as narrow as this crystal's is often half the real one, or less.", "Spin–orbit coupling takes the ground state's density of states at the Fermi level from 0.00 to 0.05 per eV per atom."]}, "run_times": {"this_property": ["Drawing of randomly displaced supercells: 1 s on 4 vCPUs (AMD EPYC).", "r²SCAN+rVV10 single point, 128 runs: from 6 s (18 atoms, 63 k-points) to 48 s (30 atoms, 36 k-points) on 16 vCPUs, summing to 38 min.", "phono3py and FourPhonon, phonon Boltzmann transport with three-phonon scattering and randomly sampled four-phonon processes, after a fit of force constants to given forces (6 atoms, 2,025 three-phonon q-points): 4.3 min on 16 vCPUs (Intel Xeon).", "Together these used 11 vCPU-hours."]}}